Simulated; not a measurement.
{"formula": "CaLaAsS", "space_group": "R3m", "property": "Bader charges", "method": {"name": "r²SCAN+rVV10, with Bader's analysis of the density", "program": "our DFT code", "known_error": "In our tests on over 100 crystals, our DFT code's and VASP's mean charges of an element differed by 0.01 e in the median, and by about 0.3 e at most, in perchlorates, where our DFT code's match a calculation with all the electrons."}, "notes": ["A Bader charge is not an oxidation state: in a salt it's usually smaller, and in an alloy it also counts how the atoms share the space.", "Our own script averages the atoms' charges, and gives any maximum of the density on a bond between two like atoms of a non-metal or metalloid to those atoms."], "caution": "The crystal's structure or ground state is in some doubt; see the notes after the results.", "values": {"mean_charges_e": {"Ca": 1.48, "La": 1.75, "As": -1.77, "S": -1.46}, "mean_basin_volumes_Å3": {"Ca": 14.2, "La": 22.1, "As": 37.0, "S": 33.1}}, "structure": {"cell": {"a": 4.251, "c": 20.374}, "sites": [["Ca", "3a", 0, 0, 0], ["La", "3a", 0, 0, 0.4983], ["As", "3a", 0, 0, 0.7497], ["S", "3a", 0, 0, 0.2511]], "relaxed_in": "r²SCAN+rVV10", "starting_structure": "a calculated one from the Alexandria database"}, "ground_state": {"method": "r²SCAN+rVV10", "program": "our DFT code", "energy_above_hull_meV_per_atom": 94, "magnetic_order": "none"}, "notes_on_the_results": {"notes": ["The remaining notes are on the crystal's structure and ground state.", "At its size, the gap in r²SCAN+rVV10 is typically 20 to 40% too narrow, by our tests, and can be under half the real one."]}, "run_times": {"this_property": ["Our DFT code, r²SCAN+rVV10 single point with Bader charges (4 atoms, 392 k-points): 14 s on 4 vCPUs (AMD EPYC)."]}}